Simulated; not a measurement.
{"formula": "Sc2CrGa3", "space_group": "P6_3/mmc", "property": "Bader charges", "method": {"name": "r²SCAN, with Bader's analysis of the density", "program": "our DFT code", "known_error": "In our tests on over 100 crystals, our DFT code's and VASP's mean charges of an element differed by 0.01 e in the median, and by about 0.3 e at most, in perchlorates, where our DFT code's match a calculation with all the electrons."}, "notes": ["A Bader charge is not an oxidation state: in a salt it's usually smaller, and in an alloy it also counts how the atoms share the space.", "Our own script averages the atoms' charges, and gives any maximum of the density on a bond between two like atoms of a non-metal or metalloid to those atoms.", "Electrons between the atoms, as in an electride, count as an atom's unless the density has a maximum there.", "The remaining notes are on the crystal's structure and ground state.", "r²SCAN puts the magnetic metals Cr, Fe and Co too low in energy beside many of their compounds, so one that has been made can seem unstable, most of all where that element is among its competing phases.", "r²SCAN can give a metal moments that are too large, or that the real one lacks, and can choose the wrong order."], "structure": {"cell": {"a": 5.357, "c": 8.303}, "sites": [["Sc", "4f", "1/3", "2/3", 0.0563], ["Cr", "2a", 0, 0, 0], ["Ga", "6h", 0.8304, 0.6608, 0.25]], "relaxed_in": "r²SCAN", "starting_structure": "a calculated one from the Alexandria database"}, "values": {"mean_charges_e": {"Sc": 1.41, "Cr": 0.05, "Ga": -0.96}, "mean_basin_volumes_Å3": {"Sc": 12.6, "Cr": 15.8, "Ga": 20.7}}, "ground_state": {"method": "r²SCAN", "program": "our DFT code", "energy_above_hull_meV_per_atom": 21, "magnetic_order": "ferromagnetic"}, "run_times": {"this_property": ["Our DFT code, r²SCAN single point with Bader charges (12 atoms, 486 k-points, spin-polarised): 25 s on 16 vCPUs (AMD EPYC)."]}}